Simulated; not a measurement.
{"formula": "Ba3CaSb2O9", "space_group": "C2/c", "property": "effective masses", "method": {"name": "r²SCAN without spin–orbit coupling or phonons, as the bare bands' conductivity masses, averaged over each edge's carriers at 300 K", "program": "The DFT code and BoltzTraP2 26.3.1", "known_error": "We have no test on bands as narrow as its holes', whose masses depend strongly on the functional, and whose real carriers often hop as small polarons, while in our tests the electrons' masses of 12 semiconductors were 8% off HSE06's."}, "notes": ["A carrier's mass is the harmonic mean over directions.", "The distance to the next band is the least at one k-point, among the states within 0.1 eV of the edge.", "The remaining notes are on the crystal's structure and ground state.", "The gap in r²SCAN is typically 20 to 30% too narrow, by our tests."], "structure": {"cell": {"a": 6.023, "b": 10.402, "c": 14.898, "beta": 92.04}, "sites": [["Ba", "4e", 0, 0.0066, 0.25], ["Ba", "8f", 0.0094, 0.3331, 0.5917], ["Ca", "4a", 0, 0, 0], ["Sb", "8f", 0.0201, 0.3339, 0.1544], ["O", "4e", 0, 0.4803, 0.25], ["O", "8f", 0.0448, 0.1729, 0.0914], ["O", "8f", 0.1939, 0.4111, 0.4285], ["O", "8f", 0.2165, 0.2624, 0.2632], ["O", "8f", 0.2217, 0.0888, 0.8964]], "relaxed_in": "r²SCAN", "starting_structure": "a measured one from the Crystallography Open Database"}, "values": {"electron_mass_mₑ": 0.47, "electron_masses_by_direction_mₑ": {"at 20° from c": 0.42, "along b": 0.5, "at 20° from the normal to the bc plane": 0.52}, "electron_density_of_states_mass_mₑ": 0.46, "effective_density_of_conduction_states_at_300_K_per_cm3": 7.9e+18, "conduction_bottom_at": "Γ", "distance_to_the_next_conduction_band_eV": 0.59, "hole_mass_mₑ": 6.9, "hole_masses_by_direction_mₑ": {"along b": 4.2, "at 4° from a": 7.6, "at 4° from the normal to the ab plane": 14}, "hole_density_of_states_mass_mₑ": 6.5, "effective_density_of_valence_states_at_300_K_per_cm3": 4.2e+20, "valence_top_at": "Γ", "distance_to_the_next_valence_band_eV": 0.0}, "ground_state": {"method": "r²SCAN", "program": "dft", "energy_above_hull_meV_per_atom": 0, "magnetic_order": "none"}, "run_times": {"this_property": ["r²SCAN single point with band energies, 6 runs (30 atoms, 24 k-points): from 17 s (bands at 39 k-points) to 68 s (bands at 320 k-points) on 16 vCPUs (AMD EPYC), summing to 4.4 min.", "BoltzTraP2, band interpolation and Boltzmann transport (30 atoms, 14 bands, 533 irreducible k-points): 24 s on 4 vCPUs (AMD EPYC).", "Together these used 72 vCPU-minutes."]}}